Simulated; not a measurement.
{"material": "amorphous SiO₂/largely crystalline HfO₂ with an oxide layer of 75% Dy and 25% Ta", "family": "dipole layers between amorphous silica and largely crystalline hafnia", "design": {"dopant": "Dy", "codopant": "Ta", "share": 25}, "added_cations_1e14_per_cm2": {"Dy": 5.44, "Ta": 1.81}, "method": "Learned potentials made this structure. NEP89 quenched the two films, and PET-MAD relaxed them, and then, with every mass set to 25 u, melted the middle of the stack at 5000 K, held it at 3200 K for 4.5 ps, cooled it to 1400 K in 9 ps and then to 100 K, and relaxed it. r²SCAN in our DFT code at 500 eV (PAW, Γ point, dipole correction) then relaxed it for up to 12 steps, towards 0.12 eV/Å. Atoms tagged 0 stayed where the potentials put them, and those tagged 2 moved as one body. The undoped stacks' and crystalline oxides' values were calculated beforehand in our DFT code, with the same PAW files. A threshold shift is the vacuum step of a blank, which is the same stack with a layer of HfO₂, less this stack's. The learned potential is poor for open 4f shells, so it melted Y in place of Dy, and only the DFT relaxation tells the two apart. There Dy is trivalent, with its 4f electrons held in the core, so their levels are left out of the gap.", "check_against_measurements": "This method missed its check: for six elements, differences between mean shifts were 0.32 V off, where 0.25 was allowed and predicting no change gives 0.44. That supports a large change's direction, and not its size. The other quantities are unchecked. Measured with Dy alone, in other stacks: about −0.25 V from a 1 nm cap, of which an unknown share reached the interface (Van Elshocht et al., Journal of Vacuum Science and Technology B 27, 209, 2009).", "limits": "There is no silicon channel, gate metal or fixed charge, and the layer was put at the interface by hand. The potentials have no explicit long-range electrostatics. PET-MAD's energies favour large dipoles more than r²SCAN's do, so it probably exaggerates differences between layers. The slab's free faces can set its gap. The melt's height is fixed by an assumed volume for each oxide, which the added thickness mostly repeats.", "note": "This is one small glass. Its step scatters from glass to glass by 0.6 to 1.2 V, depending on the layer, so only the mean of many is a prediction. A state's shares are as our DFT code divides it among the atoms, and another division would give other shares.", "caution": "Some of these results are doubtful; see the notes after them.", "zero_of_the_shifts": "The blank only adds HfO₂ to HfO₂, which should shift nothing, yet its vacuum step lies 0.26 ± 0.05 V from that of the stack with no layer, for an unknown cause. So the zero of these shifts is unsure by about that much, and those from the blank were mostly more negative than the measured ones.", "threshold_shift_of_all_cells_V": {"mean": -0.302, "standard_error": 0.072, "cells": 127, "mean_from_the_stack_with_no_layer": -0.039}, "r2SCAN": {"vacuum_step_hafnia_less_silica_eV": -1.655, "slab_gap_eV": 3.823, "highest_filled_state_shares": {"O": 0.95, "Si": 0.03, "Hf": 0.0, "Dy": 0.01, "Ta": 0.0}, "lowest_empty_state_shares": {"O": 0.39, "Si": 0.0, "Hf": 0.61, "Dy": 0.0, "Ta": 0.0}, "threshold_shift_V": -0.174, "largest_force_left_eV_per_angstrom": 0.107, "dopants": {"Dy": {"effective_coordination_number": 5.05, "oxygen_bond_angstrom": 2.244, "share_of_its_oxygens_on_Si": 0.56, "share_of_its_oxygens_on_Hf": 0.41}, "Ta": {"effective_coordination_number": 5.12, "oxygen_bond_angstrom": 1.956, "share_of_its_oxygens_on_Si": 0.45, "share_of_its_oxygens_on_Hf": 0.27}}, "Si_O_Si_bridges": 39, "oxygens_on_one_Si": 18, "O_O_bonds": 0}, "structure_from_the_learned_potentials": {"cell_angstrom": [10.5, 10.5, 29.0], "elements": "O O Si O O Si O O O O Si Si O Si O O Si Si Si O Si O O O Si Si O O O O Si Si O O O O Si O O O O O Si O Si Si O Si O O O O Si O O O O O O O O Si O Si Si Si O O Si O O O O O Hf O O O O O O Hf Hf Hf Hf O Hf Hf O O O O O O O Hf O Hf O O O O O O Hf O Hf Hf O O Hf O Hf O O O O O Hf Hf Hf O O Hf O O O Hf O O O Hf Hf O O Hf O O O O Hf Hf O O O Dy O O O O Dy O O O O Dy O Dy Ta O Dy O O Ta O Dy", "tags": "1001110011011110011100101001010001101000000101000011000101100111111101012112212121111221111122222121122112221122212211111111222211122122121122221111111111111111111111", "positions_angstrom": [[0.575, 2.457, 16.447], [4.109, 6.675, 7.317], [1.584, 4.051, 7.84], [7.48, 10.055, 12.489], [7.102, 5.927, 11.006], [1.21, 2.462, 14.967], [2.352, 7.379, 5.563], [8.678, 5.124, 7.457], [1.37, 1.649, 8.81], [9.315, 3.165, 9.536], [1.629, 8.667, 6.284], [8.039, 6.424, 12.269], [0.601, 9.199, 12.754], [2.029, 8.593, 9.525], [6.001, 0.884, 10.708], [1.655, 8.47, 7.91], [7.398, 9.168, 8.373], [4.139, 8.548, 11.684], [6.737, 9.998, 11.101], [5.383, 4.984, 13.944], [3.836, 0.393, 6.142], [2.869, 3.189, 7.372], [4.235, 7.437, 12.971], [0.127, 3.354, 7.676], [4.37, 5.76, 12.898], [7.943, 5.652, 6.093], [7.91, 9.407, 5.273], [0.726, 8.162, 10.385], [6.96, 10.434, 7.453], [3.273, 7.936, 10.39], [5.672, 6.67, 7.736], [6.789, 10.482, 5.832], [5.194, 10.15, 5.592], [2.403, 10.177, 9.76], [5.633, 8.784, 11.146], [5.534, 3.272, 6.498], [0.182, 7.841, 11.911], [0.074, 8.82, 5.796], [6.182, 8.06, 8.432], [6.534, 6.389, 6.405], [7.602, 4.289, 5.22], [2.514, 9.981, 5.89], [3.943, 3.288, 6.142], [3.688, 1.922, 10.049], [9.007, 8.393, 5.999], [5.016, 2.127, 11.01], [3.984, 0.674, 7.747], [2.973, 6.073, 6.311], [8.116, 2.613, 7.123], [3.692, 1.853, 5.388], [9.824, 5.846, 15.51], [1.461, 4.124, 9.477], [9.042, 3.619, 7.971], [3.614, 4.779, 5.488], [7.008, 1.477, 5.188], [4.585, 5.488, 11.314], [8.846, 6.849, 5.446], [3.016, 5.328, 13.736], [7.287, 7.131, 13.568], [8.65, 8.45, 7.597], [5.913, 5.393, 8.704], [2.883, 1.06, 8.955], [0.603, 2.157, 11.212], [0.476, 2.788, 9.759], [6.739, 1.982, 15.837], [5.881, 5.07, 10.364], [9.111, 7.522, 11.706], [5.85, 3.453, 10.502], [7.038, 2.917, 5.957], [7.736, 9.646, 9.852], [1.665, 5.462, 7.062], [4.427, 2.132, 12.509], [0.494, 6.02, 23.806], [6.42, 4.342, 18.131], [2.701, 4.062, 19.62], [8.134, 7.761, 21.797], [5.414, 0.766, 21.992], [9.083, 7.906, 18.051], [8.179, 2.509, 23.752], [4.139, 9.474, 20.159], [0.489, 2.52, 23.811], [5.421, 9.431, 17.873], [5.239, 5.954, 18.366], [7.837, 7.71, 19.65], [3.889, 4.413, 15.497], [0.487, 9.522, 23.812], [6.886, 4.26, 23.379], [2.762, 7.964, 19.638], [9.25, 9.461, 20.203], [3.715, 6.026, 19.899], [4.269, 0.722, 18.122], [1.115, 7.504, 18.686], [8.134, 4.258, 21.794], [8.178, 9.506, 23.758], [5.413, 4.265, 21.989], [1.636, 7.771, 23.383], [0.164, 0.768, 21.995], [3.002, 0.711, 19.708], [2.884, 7.777, 21.796], [4.122, 2.516, 20.121], [9.594, 0.764, 18.338], [8.134, 0.757, 21.799], [5.413, 7.769, 21.991], [9.328, 2.602, 20.164], [5.371, 2.552, 18.286], [0.162, 7.77, 21.996], [4.298, 2.516, 22.278], [6.885, 7.761, 23.382], [6.83, 1.306, 17.367], [6.864, 9.743, 19.318], [1.634, 0.77, 23.386], [8.183, 6.005, 23.752], [9.55, 2.515, 22.281], [6.63, 5.989, 19.997], [5.737, 2.514, 23.806], [2.93, 9.522, 23.757], [3.805, 8.107, 17.896], [6.792, 2.422, 19.766], [7.879, 4.32, 19.674], [10.482, 9.33, 18.481], [10.46, 2.686, 18.305], [1.677, 2.189, 19.36], [2.077, 5.36, 16.0], [8.07, 0.817, 19.667], [2.885, 4.268, 21.793], [2.935, 6.02, 23.747], [2.932, 2.524, 23.755], [9.552, 6.014, 22.28], [1.038, 4.521, 18.768], [8.666, 5.094, 12.926], [9.07, 4.153, 18.038], [9.548, 9.517, 22.284], [6.883, 0.76, 23.384], [6.372, 7.602, 18.157], [5.741, 6.014, 23.803], [4.302, 6.017, 22.275], [9.178, 6.038, 20.046], [0.164, 4.265, 21.995], [1.613, 9.761, 19.665], [2.883, 9.82, 14.979], [1.639, 4.268, 23.381], [4.297, 9.518, 22.282], [5.736, 9.514, 23.81], [2.884, 0.774, 21.8], [3.865, 4.064, 17.985], [7.41, 9.24, 14.393], [6.41, 0.821, 14.769], [5.531, 9.09, 15.934], [9.456, 9.408, 15.007], [5.254, 2.782, 16.06], [4.244, 0.922, 14.293], [7.831, 3.043, 15.432], [0.996, 1.031, 14.155], [2.851, 2.612, 15.065], [0.912, 9.83, 16.809], [10.306, 6.012, 17.748], [4.825, 6.006, 16.355], [1.639, 0.522, 11.987], [0.9, 5.67, 14.457], [0.771, 6.557, 12.73], [7.705, 5.065, 14.756], [0.693, 3.786, 14.156], [1.377, 7.681, 15.047], [0.814, 9.534, 14.959], [3.562, 9.91, 12.338], [3.606, 7.851, 15.538]]}, "structure_after_r2SCAN": {"cell_angstrom": [10.5, 10.5, 29.0], "elements": "O O Si O O Si O O O O Si Si O Si O O Si Si Si O Si O O O Si Si O O O O Si Si O O O O Si O O O O O Si O Si Si O Si O O O O Si O O O O O O O O Si O Si Si Si O O Si O O O O O Hf O O O O O O Hf Hf Hf Hf O Hf Hf O O O O O O O Hf O Hf O O O O O O Hf O Hf Hf O O Hf O Hf O O O O O Hf Hf Hf O O Hf O O O Hf O O O Hf Hf O O Hf O O O O Hf Hf O O O Dy O O O O Dy O O O O Dy O Dy Ta O Dy O O Ta O Dy", "tags": "1001110011011110011100101001010001101000000101000011000101100111111101012112212121111221111122222121122112221122212211111111222211122122121122221111111111111111111111", "positions_angstrom": [[0.423, 2.54, 16.086], [4.109, 6.675, 7.317], [1.584, 4.051, 7.84], [7.685, 10.043, 12.424], [7.027, 5.936, 10.947], [1.119, 2.462, 14.651], [2.352, 7.379, 5.563], [8.678, 5.124, 7.457], [1.379, 1.672, 8.848], [9.322, 3.192, 9.54], [1.629, 8.667, 6.284], [8.025, 6.442, 12.131], [0.486, 9.216, 12.617], [2.086, 8.602, 9.472], [6.05, 0.886, 10.753], [1.655, 8.47, 7.91], [7.398, 9.168, 8.373], [4.223, 8.582, 11.557], [6.849, 10.026, 11.094], [5.342, 4.925, 13.666], [3.836, 0.393, 6.142], [2.869, 3.189, 7.372], [4.25, 7.435, 12.808], [0.127, 3.354, 7.676], [4.324, 5.752, 12.691], [7.943, 5.652, 6.093], [7.91, 9.407, 5.273], [0.78, 8.17, 10.298], [6.96, 10.434, 7.453], [3.378, 7.969, 10.262], [5.672, 6.67, 7.736], [6.789, 10.482, 5.832], [5.194, 10.15, 5.592], [2.412, 10.187, 9.709], [5.758, 8.793, 11.15], [5.534, 3.272, 6.498], [0.137, 7.856, 11.759], [0.074, 8.82, 5.796], [6.182, 8.06, 8.432], [6.534, 6.389, 6.405], [7.602, 4.289, 5.22], [2.514, 9.981, 5.89], [3.943, 3.288, 6.142], [3.718, 1.91, 10.044], [9.007, 8.393, 5.999], [5.038, 2.114, 11.018], [3.984, 0.674, 7.747], [2.973, 6.073, 6.311], [8.116, 2.613, 7.123], [3.692, 1.853, 5.388], [9.687, 5.816, 15.214], [1.47, 4.148, 9.473], [9.042, 3.619, 7.971], [3.614, 4.779, 5.488], [7.008, 1.477, 5.188], [4.481, 5.482, 11.112], [8.846, 6.849, 5.446], [2.961, 5.395, 13.523], [7.278, 7.126, 13.434], [8.65, 8.45, 7.597], [5.913, 5.393, 8.704], [2.895, 1.085, 8.945], [0.61, 2.205, 11.237], [0.481, 2.827, 9.789], [6.73, 1.976, 15.56], [5.849, 5.04, 10.308], [9.077, 7.522, 11.518], [5.871, 3.436, 10.503], [7.038, 2.917, 5.957], [7.801, 9.682, 9.817], [1.665, 5.462, 7.062], [4.429, 2.145, 12.5], [0.271, 6.086, 23.314], [6.19, 4.412, 17.71], [2.492, 4.122, 19.15], [7.911, 7.827, 21.305], [5.191, 0.832, 21.5], [8.883, 7.991, 17.582], [7.956, 2.576, 23.259], [3.927, 9.526, 19.629], [0.266, 2.586, 23.319], [5.134, 9.449, 17.548], [5.037, 6.066, 17.944], [7.645, 7.816, 19.17], [3.778, 4.368, 15.209], [0.264, 9.589, 23.32], [6.663, 4.327, 22.886], [2.514, 8.011, 19.192], [9.031, 9.542, 19.711], [3.499, 6.066, 19.463], [4.066, 0.794, 17.646], [0.906, 7.604, 18.212], [7.911, 4.325, 21.301], [7.956, 9.572, 23.265], [5.19, 4.332, 21.496], [1.413, 7.837, 22.891], [-0.059, 0.834, 21.503], [2.742, 0.768, 19.205], [2.661, 7.843, 21.304], [3.891, 2.561, 19.648], [9.392, 0.842, 17.872], [7.911, 0.824, 21.307], [5.19, 7.835, 21.498], [9.089, 2.66, 19.689], [5.184, 2.611, 17.905], [-0.061, 7.837, 21.504], [4.075, 2.582, 21.786], [6.662, 7.827, 22.89], [6.765, 1.38, 17.133], [6.617, 9.782, 18.936], [1.411, 0.837, 22.894], [7.96, 6.071, 23.26], [9.326, 2.581, 21.788], [6.422, 6.095, 19.541], [5.514, 2.58, 23.314], [2.707, 9.588, 23.264], [3.631, 8.012, 17.496], [6.555, 2.526, 19.408], [7.65, 4.404, 19.212], [10.279, 9.429, 18.004], [10.228, 2.771, 17.882], [1.465, 2.256, 18.878], [1.941, 5.322, 15.71], [7.822, 0.904, 19.14], [2.662, 4.335, 21.3], [2.712, 6.087, 23.255], [2.709, 2.59, 23.262], [9.328, 6.081, 21.788], [0.789, 4.598, 18.438], [8.682, 5.113, 12.758], [8.835, 4.237, 17.585], [9.324, 9.584, 21.791], [6.66, 0.827, 22.891], [6.21, 7.676, 17.663], [5.518, 6.08, 23.31], [4.079, 6.084, 21.782], [8.98, 6.118, 19.574], [-0.06, 4.332, 21.502], [1.378, 9.804, 19.283], [2.718, 9.777, 14.61], [1.416, 4.334, 22.889], [4.074, 9.584, 21.789], [5.513, 9.58, 23.317], [2.662, 0.841, 21.307], [3.66, 4.092, 17.505], [7.358, 9.206, 14.288], [6.434, 0.778, 14.55], [5.233, 9.229, 15.58], [9.357, 9.405, 15.016], [5.214, 2.746, 15.708], [4.232, 0.832, 14.212], [7.848, 2.998, 15.159], [0.848, 1.021, 13.915], [2.754, 2.558, 14.819], [0.97, 10.067, 16.554], [10.099, 6.092, 17.389], [4.711, 6.031, 15.948], [1.631, 0.495, 11.856], [0.772, 5.632, 14.2], [0.772, 6.577, 12.513], [7.609, 5.017, 14.539], [0.656, 3.776, 13.801], [1.202, 7.682, 14.892], [0.71, 9.554, 14.752], [3.627, 9.934, 12.181], [3.453, 7.795, 15.125]]}, "notes_on_the_results": {"known_limit": "Where our DFT code holds a lanthanide's 4f shell in the core, it uses pslibrary's PAW files with an added f projector. That projector was set by agreement with VASP, so a repeat in VASP isn't wholly independent. "}, "run_times": ["melt and quench of 2 cells with the learned potential PET-MAD, 64 runs (166 atoms): 2,088 to 6,981 s each on 4 vCPUs (AMD EPYC, Intel Xeon).", "r²SCAN relaxation in our DFT code, 127 runs (166 atoms): 126 to 1,321 s each on 16 vCPUs (AMD EPYC, Intel Xeon).", "HSE06 single point in our DFT code, 4 runs (166 atoms): 553 to 970 s each on 16 vCPUs (AMD EPYC, Intel Xeon)."]}